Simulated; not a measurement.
{"material": "amorphous Si₁O₁.₂₂N₀.₅₂ on SiGe", "family": "amorphous insulators on silicon, germanium and other cubic channels", "design": {"channel": "SiGe", "host": "Si", "guest": null, "share": 0.5, "nitrogen": 0.3}, "what": "one periodic stack of amorphous Si₁O₁.₂₂N₀.₅₂ and SiGe(001), with two interfaces", "formula": "Ge44N32O74Si97", "method": "A stack is periodic, with two abrupt interfaces on SiGe(001), and has no native oxide, interlayer, hydrogen or fixed charge. The insulator has just enough extra anions to take the electrons of the faces' cut bonds. The channel is an unstrained, ordered cell of eight atoms, and not a random alloy. The insulator was melted and quenched between the faces by the learned potential PET-MAD, with every mass set to 25 u, under restraints that keep the channel whole, its back bonds free of anions, the anions apart and the film unpolarised. Then r²SCAN relaxed it for up to about eight steps at one k-point, with the channel's inner planes held, and lined up the two sides by the potentials at their atoms. The insulator's edges are medians over 6 cells of the glass alone, which PET-MAD quenched and r²SCAN relaxed. They are from PBE0 with 1/ε∞ of exact exchange, in one snapshot of PET-MAD's zero-point and 300 K vibrations. The channel's edges are HSE06's at r²SCAN's lattice, with the valence edge raised as spin–orbit coupling raises r²SCAN's. The code is our DFT code, but for the channel's lattice and spin–orbit shift and the glass's ε∞, which are VASP's.", "check_against_measurements": {"summary": "This method failed its check, against internal photoemission from one group on 12 channels and photoemission from seven groups on silicon. Between channels, a change in the insulator's conduction edge over the channel's valence edge was 0.68 eV off (root mean square), where 0.5 was allowed and predicting no change gives 0.70. A change of insulator was 0.69 eV off for electrons, against 0.64, and 0.87 for holes, against 0.92. Without silica, both were about twice as far off as predicting no change. Against internal photoemission, the conduction edges of insulators other than silica lay 0.5 eV too low on silicon, on average, and 0.5 eV too high on germanium. Barriers for holes were 0.7 eV too high on average, and Al₂O₃'s and HfO₂'s on silicon 0.9 to 2.3 eV too high. Nine of the alloy channels weren't compared, SiGe among them. The channel's gap, which the barrier for electrons subtracts, is unchecked, as are the density, the permittivity and the bonds.", "properties": {}}, "caveats": ["The potential feels no long-range field, and it sets where the ions near the interface end up, and so the interface's dipole. Melting eight pairs again in r²SCAN moved their mean barriers by up to 0.7 eV, and the standard errors leave that out.", "A stack has a gap if r²SCAN gives it over 0.3 eV at its one k-point. The others are averaged in, and the mean is unsound if they are the majority.", "By our own rule, a cell is partly crystallised if its cations' strongest Bragg peak is over half a perfect crystal's. Glassy ones have 0.15 to 0.4 of it, and some lie between.", "The hybrid's gaps of these glasses can miss those of real films by about 2 eV either way. Silica's is 9.9 eV against a measured 8.9 (Afanas'ev and Stesmans, 2000)."], "this_stack": {"electron_barrier_ev": null, "hole_barrier_ev": null, "r2scan_gap_at_one_k_point_ev": 0.119}, "mean_of_all_stacks": {"electron_barrier_ev": null, "hole_barrier_ev": null, "percent_with_a_gap": 30.0}, "partly_crystallised": false, "strongest_bragg_peak_of_the_cations": 0.197, "mean_atom_of_the_channel_faces": {"bonds_to_insulator_anions": 1.875, "bonds_to_insulator_cations": 0.125, "bonds_along_the_face": 0.125, "share_with_under_four_bonds": 0.062}, "largest_force_left_ev_angstrom": 0.101, "quench_ps": 13.8, "structure_from_learned_potential": {"lattice_angstrom": [[11.106, 0.0, 0.0], [0.0, 11.106, 0.0], [0.0, 0.0, 32.868]], "sites_fractional": [["Si", 0.9985, 0.9918, 0.438], ["Ge", 0.2703, 0.266, 0.4269], ["Si", 0.0535, 0.5285, 0.4251], ["Ge", 0.251, 0.7473, 0.407], ["Si", 0.4639, 0.9402, 0.4303], ["Ge", 0.7655, 0.2429, 0.4228], ["Si", 0.4788, 0.4819, 0.4238], ["Ge", 0.7847, 0.7758, 0.4253], ["Si", 0.1296, 0.3738, 0.3814], ["Ge", 0.387, 0.1126, 0.3867], ["Si", 0.1095, 0.883, 0.3769], ["Ge", 0.3922, 0.6164, 0.3748], ["Si", 0.6255, 0.3726, 0.3841], ["Ge", 0.8934, 0.1097, 0.3823], ["Si", 0.6233, 0.8728, 0.3838], ["Ge", 0.8896, 0.62, 0.3843], ["Si", 0.0052, 0.2481, 0.3398], ["Ge", 0.2484, 0.0042, 0.3394], ["Si", 0.0, 0.748, 0.3373], ["Ge", 0.2482, 0.4991, 0.3368], ["Si", 0.505, 0.2463, 0.3409], ["Ge", 0.7462, 0.0016, 0.3398], ["Si", 0.5118, 0.7515, 0.3372], ["Ge", 0.7486, 0.5013, 0.3412], ["Si", 0.1223, 0.125, 0.2957], ["Ge", 0.3778, 0.375, 0.2957], ["Si", 0.1223, 0.625, 0.2957], ["Ge", 0.3778, 0.875, 0.2957], ["Si", 0.6223, 0.125, 0.2957], ["Ge", 0.8778, 0.375, 0.2957], ["Si", 0.6223, 0.625, 0.2957], ["Ge", 0.8778, 0.875, 0.2957], ["Si", 0.0027, 0.0, 0.2534], ["Ge", 0.2472, 0.25, 0.2534], ["Si", 0.0027, 0.5, 0.2534], ["Ge", 0.2472, 0.75, 0.2534], ["Si", 0.5027, 0.0, 0.2534], ["Ge", 0.7472, 0.25, 0.2534], ["Si", 0.5027, 0.5, 0.2534], ["Ge", 0.7472, 0.75, 0.2534], ["Si", 0.1223, 0.375, 0.2112], ["Ge", 0.3778, 0.125, 0.2112], ["Si", 0.1223, 0.875, 0.2112], ["Ge", 0.3778, 0.625, 0.2112], ["Si", 0.6223, 0.375, 0.2112], ["Ge", 0.8778, 0.125, 0.2112], ["Si", 0.6223, 0.875, 0.2112], ["Ge", 0.8778, 0.625, 0.2112], ["Si", 0.0027, 0.25, 0.1689], ["Ge", 0.2472, 0.0, 0.1689], ["Si", 0.0027, 0.75, 0.1689], ["Ge", 0.2472, 0.5, 0.1689], ["Si", 0.5027, 0.25, 0.1689], ["Ge", 0.7472, 0.0, 0.1689], ["Si", 0.5027, 0.75, 0.1689], ["Ge", 0.7472, 0.5, 0.1689], ["Si", 0.1223, 0.125, 0.1267], ["Ge", 0.3778, 0.375, 0.1267], ["Si", 0.1223, 0.625, 0.1267], ["Ge", 0.3778, 0.875, 0.1267], ["Si", 0.6223, 0.125, 0.1267], ["Ge", 0.8778, 0.375, 0.1267], ["Si", 0.6223, 0.625, 0.1267], ["Ge", 0.8778, 0.875, 0.1267], ["Si", 0.9957, 0.0112, 0.0863], ["Ge", 0.2492, 0.2484, 0.0851], ["Si", 0.0023, 0.5012, 0.0847], ["Ge", 0.2445, 0.7547, 0.0843], ["Si", 0.5037, 0.0031, 0.0824], ["Ge", 0.745, 0.2468, 0.0824], ["Si", 0.4968, 0.5048, 0.0858], ["Ge", 0.7506, 0.7471, 0.0868], ["Si", 0.1234, 0.3753, 0.0443], ["Ge", 0.3782, 0.131, 0.0405], ["Si", 0.1195, 0.8916, 0.0472], ["Ge", 0.3841, 0.6404, 0.0428], ["Si", 0.6076, 0.3725, 0.0452], ["Ge", 0.8803, 0.1272, 0.038], ["Si", 0.6386, 0.8779, 0.0444], ["Ge", 0.879, 0.6265, 0.0436], ["Si", 0.0372, 0.2308, 0.9994], ["Ge", 0.2397, 0.0098, 0.9991], ["Si", 0.9705, 0.796, 0.0093], ["Ge", 0.2586, 0.5004, 0.005], ["Si", 0.4621, 0.2881, 0.9979], ["Ge", 0.8005, 0.949, 0.0], ["Si", 0.5495, 0.7275, 0.005], ["Ge", 0.7393, 0.4935, 0.007], ["O", 0.1398, 0.9951, 0.4565], ["O", 0.8431, 0.2272, 0.7006], ["N", 0.0423, 0.0634, 0.6351], ["O", 0.4464, 0.2233, 0.8736], ["O", 0.3812, 0.9924, 0.7327], ["Si", 0.9558, 0.2744, 0.5561], ["N", 0.508, 0.6281, 0.6192], ["N", 0.0981, 0.0748, 0.8204], ["O", 0.7558, 0.998, 0.5111], ["N", 0.6172, 0.1178, 0.6751], ["O", 0.5408, 0.9763, 0.4708], ["O", 0.3806, 0.3842, 0.4387], ["Si", 0.2643, 0.5717, 0.8126], ["Si", 0.6523, 0.0097, 0.9079], ["O", 0.3596, 0.388, 0.9877], ["O", 0.0436, 0.2873, 0.5145], ["Si", 0.3504, 0.1853, 0.5987], ["N", 0.634, 0.6061, 0.9865], ["O", 0.0167, 0.492, 0.4717], ["O", 0.0761, 0.8084, 0.6534], ["O", 0.871, 0.3311, 0.4504], ["O", 0.7108, 0.7368, 0.59], ["Si", 0.4082, 0.2231, 0.8261], ["N", 0.1274, 0.1182, 0.9753], ["Si", 0.9156, 0.0406, 0.6048], ["O", 0.9663, 0.0767, 0.9088], ["N", 0.7141, 0.603, 0.9025], ["N", 0.8026, 0.3857, 0.9744], ["N", 0.0718, 0.3039, 0.6732], ["Si", 0.4257, 0.6473, 0.7336], ["O", 0.5005, 0.5805, 0.9077], ["N", 0.1326, 0.516, 0.8017], ["O", 0.6898, 0.7438, 0.4685], ["O", 0.9285, 0.7106, 0.5254], ["O", 0.5662, 0.1234, 0.5298], ["Si", 0.0149, 0.4298, 0.6417], ["Si", 0.7236, 0.4393, 0.5363], ["N", 0.0076, 0.2814, 0.8202], ["O", 0.608, 0.3768, 0.8982], ["O", 0.7045, 0.4037, 0.7599], ["O", 0.1531, 0.2031, 0.8908], ["O", 0.5498, 0.3784, 0.657], ["Si", 0.6389, 0.066, 0.4921], ["Si", 0.6411, 0.3692, 0.8033], ["Si", 0.5508, 0.247, 0.9076], ["N", 0.3441, 0.9236, 0.9733], ["O", 0.0411, 0.1682, 0.7437], ["Si", 0.9093, 0.3996, 0.9402], ["Si", 0.2528, 0.7718, 0.8783], ["O", 0.2833, 0.9356, 0.5215], ["O", 0.21, 0.9103, 0.8702], ["O", 0.3479, 0.4844, 0.8431], ["O", 0.8166, 0.9998, 0.7095], ["Si", 0.1299, 0.6876, 0.6284], ["O", 0.8324, 0.5879, 0.7286], ["N", 0.9999, 0.3153, 0.6033], ["O", 0.685, 0.8959, 0.6465], ["N", 0.9222, 0.8519, 0.4486], ["N", 0.5989, 0.5037, 0.8283], ["Si", 0.5543, 0.2343, 0.645], ["Si", 0.1539, 0.9345, 0.825], ["N", 0.7651, 0.9688, 0.9464], ["O", 0.2044, 0.9281, 0.5991], ["Si", 0.8656, 0.9704, 0.9069], ["O", 0.6162, 0.2298, 0.5999], ["Si", 0.3416, 0.8927, 0.6984], ["O", 0.9163, 0.6502, 0.8582], ["O", 0.1649, 0.6209, 0.4285], ["O", 0.7445, 0.2906, 0.8272], ["Si", 0.9902, 0.1335, 0.7885], ["Si", 0.0862, 0.2138, 0.6308], ["O", 0.6692, 0.5655, 0.6753], ["Si", 0.7814, 0.808, 0.6251], ["O", 0.1193, 0.7051, 0.8956], ["N", 0.8755, 0.4107, 0.8866], ["O", 0.689, 0.509, 0.5787], ["O", 0.337, 0.7622, 0.7233], ["N", 0.0954, 0.5507, 0.6409], ["O", 0.8391, 0.7147, 0.6583], ["O", 0.1943, 0.5634, 0.9594], ["O", 0.9383, 0.0853, 0.4727], ["N", 0.9151, 0.1232, 0.5599], ["O", 0.2642, 0.2588, 0.8237], ["O", 0.4183, 0.0911, 0.8065], ["Si", 0.4123, 0.7545, 0.6239], ["N", 0.3402, 0.8516, 0.445], ["Si", 0.0806, 0.637, 0.9429], ["Si", 0.8997, 0.0326, 0.5173], ["Si", 0.1337, 0.9387, 0.6423], ["O", 0.6621, 0.157, 0.9054], ["O", 0.6101, 0.3507, 0.529], ["Si", 0.2272, 0.8942, 0.4785], ["O", 0.2657, 0.7016, 0.8362], ["O", 0.8131, 0.0984, 0.6334], ["O", 0.385, 0.0549, 0.5811], ["N", 0.9633, 0.3884, 0.7441], ["N", 0.5369, 0.7767, 0.9565], ["Si", 0.8596, 0.5669, 0.8943], ["Si", 0.5389, 0.5257, 0.6595], ["O", 0.2236, 0.959, 0.6807], ["O", 0.7388, 0.8536, 0.7724], ["N", 0.8898, 0.8862, 0.5993], ["N", 0.4934, 0.3249, 0.7986], ["Si", 0.6126, 0.6346, 0.5795], ["O", 0.7257, 0.5308, 0.498], ["Si", 0.4343, 0.8763, 0.9357], ["N", 0.5133, 0.9655, 0.9058], ["O", 0.4145, 0.1946, 0.643], ["Si", 0.9924, 0.801, 0.4918], ["O", 0.0464, 0.83, 0.825], ["O", 0.2608, 0.9137, 0.7931], ["Si", 0.8069, 0.9735, 0.7572], ["O", 0.0819, 0.7273, 0.5824], ["O", 0.7591, 0.9765, 0.8731], ["Si", 0.0681, 0.1633, 0.9287], ["N", 0.4483, 0.8747, 0.6602], ["O", 0.2127, 0.2103, 0.6067], ["Si", 0.8112, 0.5843, 0.6782], ["Si", 0.0337, 0.4205, 0.789], ["Si", 0.1413, 0.2068, 0.8423], ["O", 0.6757, 0.1683, 0.4597], ["N", 0.9959, 0.9171, 0.5273], ["Si", 0.4546, 0.4762, 0.8092], ["Si", 0.8716, 0.3511, 0.8405], ["Si", 0.5987, 0.8325, 0.7573], ["O", 0.4412, 0.5593, 0.6949], ["N", 0.3801, 0.5702, 0.776], ["Si", 0.5777, 0.9577, 0.672], ["N", 0.8584, 0.3749, 0.5338], ["O", 0.5623, 0.6979, 0.7449], ["O", 0.8786, 0.4668, 0.6604], ["N", 0.0105, 0.2901, 0.9511], ["O", 0.2781, 0.7115, 0.6352], ["Si", 0.9465, 0.3741, 0.4898], ["O", 0.9439, 0.8492, 0.8996], ["N", 0.8624, 0.0616, 0.7906], ["Si", 0.8353, 0.466, 0.7545], ["O", 0.5223, 0.5698, 0.4604], ["O", 0.8858, 0.4687, 0.8058], ["O", 0.412, 0.2772, 0.5663], ["Si", 0.9735, 0.8055, 0.5632], ["O", 0.4095, 0.8211, 0.5797], ["Si", 0.6236, 0.6312, 0.4894], ["Si", 0.7737, 0.1144, 0.6796], ["Si", 0.0001, 0.764, 0.8658], ["O", 0.3522, 0.7705, 0.9112], ["Si", 0.9826, 0.2683, 0.712], ["Si", 0.6014, 0.6495, 0.9369], ["Si", 0.3188, 0.9319, 0.5689], ["Si", 0.6028, 0.5113, 0.8805], ["O", 0.5026, 0.8801, 0.7908], ["O", 0.5005, 0.2394, 0.9538], ["O", 0.1376, 0.7781, 0.4848], ["N", 0.9556, 0.5558, 0.9358], ["O", 0.0515, 0.7554, 0.9696], ["O", 0.5629, 0.6612, 0.5336], ["Si", 0.5518, 0.2452, 0.5554], ["O", 0.5981, 0.924, 0.7197], ["Si", 0.391, 0.9709, 0.781]]}, "structure_after_r2scan": {"lattice_angstrom": [[11.106, 0.0, 0.0], [0.0, 11.106, 0.0], [0.0, 0.0, 32.868]], "sites_fractional": [["Si", 0.975, 0.0035, 0.4374], ["Ge", 0.2656, 0.2653, 0.432], ["Si", 0.0463, 0.5243, 0.4236], ["Ge", 0.2488, 0.7396, 0.4081], ["Si", 0.4533, 0.9429, 0.4278], ["Ge", 0.7569, 0.2429, 0.421], ["Si", 0.4751, 0.4815, 0.4211], ["Ge", 0.7715, 0.7784, 0.4229], ["Si", 0.1272, 0.3681, 0.383], ["Ge", 0.3801, 0.1174, 0.3876], ["Si", 0.1224, 0.8644, 0.3694], ["Ge", 0.3862, 0.6135, 0.3722], ["Si", 0.6214, 0.3722, 0.3817], ["Ge", 0.8883, 0.1113, 0.3797], ["Si", 0.6133, 0.8724, 0.3826], ["Ge", 0.8812, 0.619, 0.3855], ["Si", 0.0055, 0.2493, 0.3392], ["Ge", 0.2497, 0.0082, 0.3391], ["Si", 0.9896, 0.741, 0.3367], ["Ge", 0.2408, 0.4925, 0.3367], ["Si", 0.5004, 0.2431, 0.3404], ["Ge", 0.7419, 0.9974, 0.3391], ["Si", 0.5077, 0.7494, 0.3363], ["Ge", 0.7476, 0.4998, 0.3402], ["Si", 0.1223, 0.125, 0.2957], ["Ge", 0.3778, 0.375, 0.2957], ["Si", 0.1223, 0.625, 0.2957], ["Ge", 0.3778, 0.875, 0.2957], ["Si", 0.6223, 0.125, 0.2957], ["Ge", 0.8778, 0.375, 0.2957], ["Si", 0.6223, 0.625, 0.2957], ["Ge", 0.8778, 0.875, 0.2957], ["Si", 0.0027, 0.0, 0.2534], ["Ge", 0.2472, 0.25, 0.2534], ["Si", 0.0027, 0.5, 0.2534], ["Ge", 0.2472, 0.75, 0.2534], ["Si", 0.5027, 0.0, 0.2534], ["Ge", 0.7472, 0.25, 0.2534], ["Si", 0.5027, 0.5, 0.2534], ["Ge", 0.7472, 0.75, 0.2534], ["Si", 0.1223, 0.375, 0.2112], ["Ge", 0.3778, 0.125, 0.2112], ["Si", 0.1223, 0.875, 0.2112], ["Ge", 0.3778, 0.625, 0.2112], ["Si", 0.6223, 0.375, 0.2112], ["Ge", 0.8778, 0.125, 0.2112], ["Si", 0.6223, 0.875, 0.2112], ["Ge", 0.8778, 0.625, 0.2112], ["Si", 0.0027, 0.25, 0.1689], ["Ge", 0.2472, 0.0, 0.1689], ["Si", 0.0027, 0.75, 0.1689], ["Ge", 0.2472, 0.5, 0.1689], ["Si", 0.5027, 0.25, 0.1689], ["Ge", 0.7472, 0.0, 0.1689], ["Si", 0.5027, 0.75, 0.1689], ["Ge", 0.7472, 0.5, 0.1689], ["Si", 0.1223, 0.125, 0.1267], ["Ge", 0.3778, 0.375, 0.1267], ["Si", 0.1223, 0.625, 0.1267], ["Ge", 0.3778, 0.875, 0.1267], ["Si", 0.6223, 0.125, 0.1267], ["Ge", 0.8778, 0.375, 0.1267], ["Si", 0.6223, 0.625, 0.1267], ["Ge", 0.8778, 0.875, 0.1267], ["Si", 0.9955, 0.0129, 0.0857], ["Ge", 0.2466, 0.2504, 0.0843], ["Si", 0.9997, 0.5029, 0.0844], ["Ge", 0.2437, 0.7556, 0.0842], ["Si", 0.5019, 0.0041, 0.0822], ["Ge", 0.742, 0.2485, 0.0822], ["Si", 0.4941, 0.5051, 0.0851], ["Ge", 0.7483, 0.7483, 0.0864], ["Si", 0.1177, 0.3758, 0.0429], ["Ge", 0.3754, 0.1325, 0.0392], ["Si", 0.116, 0.8894, 0.0463], ["Ge", 0.3795, 0.6403, 0.0414], ["Si", 0.6037, 0.3726, 0.0438], ["Ge", 0.8757, 0.1277, 0.0373], ["Si", 0.6335, 0.8773, 0.0434], ["Ge", 0.8743, 0.6257, 0.0422], ["Si", 0.0281, 0.2337, 0.9981], ["Ge", 0.2298, 0.0119, 0.9974], ["Si", 0.9644, 0.7964, 0.0084], ["Ge", 0.2521, 0.5014, 0.0038], ["Si", 0.4565, 0.2916, 0.9959], ["Ge", 0.7947, 0.9496, 0.9996], ["Si", 0.5424, 0.73, 0.0035], ["Ge", 0.7311, 0.4951, 0.005], ["O", 0.1213, 0.9957, 0.4486], ["O", 0.8242, 0.2329, 0.6987], ["N", 0.0239, 0.0654, 0.6329], ["O", 0.4346, 0.2201, 0.8708], ["O", 0.3613, 0.9961, 0.7292], ["Si", 0.938, 0.277, 0.5548], ["N", 0.487, 0.632, 0.6155], ["N", 0.0823, 0.0803, 0.8188], ["O", 0.7389, 0.001, 0.509], ["N", 0.5979, 0.1218, 0.6723], ["O", 0.5256, 0.977, 0.4693], ["O", 0.3779, 0.387, 0.4375], ["Si", 0.2475, 0.5764, 0.8102], ["Si", 0.6463, 0.0147, 0.9074], ["O", 0.3544, 0.3909, 0.9856], ["O", 0.0274, 0.2885, 0.5136], ["Si", 0.3301, 0.1886, 0.5955], ["N", 0.6264, 0.6097, 0.9847], ["O", 0.0051, 0.4923, 0.4702], ["O", 0.0554, 0.8102, 0.6497], ["O", 0.8614, 0.3318, 0.4483], ["O", 0.6881, 0.7453, 0.5858], ["Si", 0.3934, 0.2268, 0.8236], ["N", 0.1204, 0.1231, 0.974], ["Si", 0.8961, 0.0438, 0.6035], ["O", 0.9641, 0.0722, 0.9073], ["N", 0.702, 0.6063, 0.9002], ["N", 0.784, 0.3895, 0.9696], ["N", 0.0522, 0.3069, 0.6713], ["Si", 0.4078, 0.6506, 0.7313], ["O", 0.4889, 0.5823, 0.9065], ["N", 0.1157, 0.5232, 0.7981], ["O", 0.6809, 0.7495, 0.4672], ["O", 0.9108, 0.7159, 0.5211], ["O", 0.5496, 0.1324, 0.526], ["Si", 0.9959, 0.4317, 0.6398], ["Si", 0.7075, 0.4441, 0.5343], ["N", 0.9924, 0.2873, 0.8179], ["O", 0.5923, 0.3783, 0.8933], ["O", 0.6862, 0.4105, 0.7575], ["O", 0.1402, 0.2101, 0.8888], ["O", 0.5251, 0.3826, 0.653], ["Si", 0.6225, 0.069, 0.4898], ["Si", 0.6251, 0.375, 0.8015], ["Si", 0.5385, 0.2487, 0.9049], ["N", 0.3275, 0.9322, 0.9666], ["O", 0.023, 0.1726, 0.742], ["Si", 0.897, 0.4001, 0.9382], ["Si", 0.2404, 0.776, 0.876], ["O", 0.2591, 0.9434, 0.5175], ["O", 0.198, 0.9148, 0.8681], ["O", 0.3303, 0.4892, 0.8408], ["O", 0.7951, 0.0055, 0.7085], ["Si", 0.1101, 0.6894, 0.6252], ["O", 0.8129, 0.5918, 0.7253], ["N", 0.9817, 0.3175, 0.6016], ["O", 0.6671, 0.9007, 0.6435], ["N", 0.9094, 0.8598, 0.4442], ["N", 0.5833, 0.5104, 0.8259], ["Si", 0.5341, 0.2378, 0.6425], ["Si", 0.1374, 0.9394, 0.8237], ["N", 0.7578, 0.973, 0.9458], ["O", 0.1815, 0.9312, 0.5949], ["Si", 0.858, 0.9711, 0.9066], ["O", 0.597, 0.2338, 0.5972], ["Si", 0.3239, 0.895, 0.6953], ["O", 0.9063, 0.6505, 0.8563], ["O", 0.1596, 0.615, 0.4272], ["O", 0.7303, 0.2956, 0.8239], ["Si", 0.9738, 0.1384, 0.7872], ["Si", 0.0677, 0.2162, 0.6293], ["O", 0.6494, 0.5659, 0.6712], ["Si", 0.7608, 0.8116, 0.6217], ["O", 0.1091, 0.7081, 0.894], ["N", 0.8622, 0.4136, 0.8843], ["O", 0.6744, 0.5159, 0.5763], ["O", 0.3195, 0.7648, 0.7198], ["N", 0.0774, 0.5514, 0.6361], ["O", 0.8181, 0.7151, 0.6537], ["O", 0.1857, 0.5639, 0.9578], ["O", 0.921, 0.0935, 0.4725], ["N", 0.896, 0.1265, 0.5585], ["O", 0.2495, 0.2631, 0.8212], ["O", 0.4021, 0.0973, 0.8017], ["Si", 0.3916, 0.7595, 0.6203], ["N", 0.3268, 0.8561, 0.4425], ["Si", 0.0715, 0.637, 0.9417], ["Si", 0.8811, 0.0367, 0.5166], ["Si", 0.1147, 0.9402, 0.6391], ["O", 0.6524, 0.1616, 0.9035], ["O", 0.5915, 0.3585, 0.5269], ["Si", 0.2092, 0.8997, 0.4742], ["O", 0.2504, 0.7069, 0.8335], ["O", 0.7954, 0.1019, 0.6324], ["O", 0.3626, 0.0597, 0.5762], ["N", 0.9454, 0.3945, 0.7419], ["N", 0.5251, 0.7781, 0.9547], ["Si", 0.8481, 0.5693, 0.8929], ["Si", 0.5172, 0.53, 0.6563], ["O", 0.2056, 0.959, 0.6769], ["O", 0.718, 0.8597, 0.7703], ["N", 0.8696, 0.8901, 0.5957], ["N", 0.4777, 0.3304, 0.7968], ["Si", 0.5933, 0.6388, 0.5766], ["O", 0.7136, 0.5336, 0.4954], ["Si", 0.4264, 0.8779, 0.9328], ["N", 0.5072, 0.9687, 0.9041], ["O", 0.3956, 0.1944, 0.6393], ["Si", 0.976, 0.807, 0.4884], ["O", 0.0305, 0.835, 0.8242], ["O", 0.2406, 0.9199, 0.7901], ["Si", 0.7887, 0.9793, 0.7564], ["O", 0.0606, 0.7284, 0.5789], ["O", 0.7526, 0.9814, 0.8725], ["Si", 0.0596, 0.1654, 0.9275], ["N", 0.4292, 0.879, 0.6563], ["O", 0.1926, 0.213, 0.6041], ["Si", 0.7908, 0.5866, 0.6751], ["Si", 0.0167, 0.4268, 0.7868], ["Si", 0.1268, 0.2124, 0.8405], ["O", 0.6614, 0.1645, 0.4551], ["N", 0.9789, 0.9213, 0.524], ["Si", 0.4384, 0.4815, 0.8076], ["Si", 0.856, 0.3564, 0.8383], ["Si", 0.579, 0.8362, 0.7547], ["O", 0.4216, 0.5645, 0.6918], ["N", 0.3636, 0.5736, 0.7737], ["Si", 0.5587, 0.9608, 0.669], ["N", 0.8411, 0.3765, 0.5316], ["O", 0.5449, 0.7013, 0.7417], ["O", 0.86, 0.4699, 0.6576], ["N", 0.9964, 0.2895, 0.9494], ["O", 0.2577, 0.7156, 0.6312], ["Si", 0.9329, 0.3761, 0.4886], ["O", 0.9293, 0.846, 0.8993], ["N", 0.8453, 0.0679, 0.7893], ["Si", 0.8171, 0.4718, 0.7524], ["O", 0.5184, 0.5779, 0.4549], ["O", 0.8686, 0.4756, 0.8035], ["O", 0.3924, 0.2815, 0.5633], ["Si", 0.9544, 0.8091, 0.56], ["O", 0.387, 0.8249, 0.5755], ["Si", 0.6133, 0.6357, 0.4869], ["Si", 0.7541, 0.1196, 0.6785], ["Si", 0.9877, 0.7653, 0.8649], ["O", 0.345, 0.7751, 0.907], ["Si", 0.9638, 0.2727, 0.7108], ["Si", 0.5906, 0.6506, 0.9356], ["Si", 0.2964, 0.9362, 0.5651], ["Si", 0.5898, 0.5155, 0.8783], ["O", 0.4806, 0.8829, 0.7874], ["O", 0.4895, 0.2414, 0.9513], ["O", 0.1199, 0.7832, 0.4797], ["N", 0.9473, 0.5555, 0.9333], ["O", 0.0424, 0.7563, 0.9678], ["O", 0.5458, 0.6617, 0.5301], ["Si", 0.5329, 0.2516, 0.553], ["O", 0.5776, 0.9254, 0.7164], ["Si", 0.3707, 0.9759, 0.7777]]}, "definitions": "The barrier for holes is the channel's valence edge less the insulator's, and that for electrons is the insulator's conduction edge less the channel's. By our own rule, the glass's valence edge passes over one filled level for every 20 anions, which in oxides usually puts it 0.2 to 0.7 eV under the highest, and with nitrogen can put it further. Its conduction edge passes over up to as many empty levels that are spread over fewer than ten atoms.", "notes_on_the_results": {"why_null": "Most of this design's stacks have no gap, so charge can cross their interfaces and pin the line-up. The mean barriers are left null, as are those of each stack with no gap."}, "run_times": ["r²SCAN and HSE06 on the channel's crystal in our DFT code (8 atoms): 40 s on 16 vCPUs (AMD EPYC).", "melt, quench and vibrations of the glass with PET-MAD, 6 runs (118 atoms): 2,823 to 2,901 s each on 4 vCPUs (AMD EPYC).", "r²SCAN relaxation of the glass in our DFT code, 6 runs (118 atoms): 81 to 374 s each on 16 vCPUs (AMD EPYC, Intel Xeon).", "levels of the glass in our DFT code, once with HSE06 and twice with dielectric-dependent PBE0, 6 runs (118 atoms): 159 to 203 s each on 16 vCPUs (AMD EPYC).", "melt and quench of the insulator on the channel with PET-MAD, 10 runs (247 atoms): 630 to 1,449 s each on 16 vCPUs (AMD EPYC, Intel Xeon).", "r²SCAN relaxation of the stack in our DFT code, 10 runs (247 atoms): 194 to 382 s each on 16 vCPUs (AMD EPYC, Intel Xeon)."]}